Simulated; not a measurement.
{"formula": "RhCuB", "space_group": "Fdd2", "property": "plasma frequency and Fermi velocity", "method": {"name": "r²SCAN", "program": "The DFT code and BoltzTraP2 26.3.1", "known_error": "In our tests on 28 metals, its plasma frequencies missed the measured ones by 13% in the median and were mostly too high, most of all in the magnets Fe and FeSn, at 1.7 and 2.6 times the measured."}, "notes": ["BoltzTraP2 interpolated the bands from 729 irreducible k-points. The sums over the Fermi surface are at 300 K, without spin–orbit coupling. The plasma frequency is Drude's, unscreened. All electrons are taken to have one mean free path λ, which isn't calculated. Correlations that make electrons heavier are left out."], "structure": {"cell": {"a": 8.515, "b": 9.864, "c": 6.472}, "sites": [["Rh", "16b", 0.0205, 0.1358, 0], ["Cu", "16b", 0.0822, 0.1166, 0.5804], ["B", "16b", 0.0561, 0.2305, 0.2752]], "relaxed_in": "r²SCAN", "starting_structure": "a calculated one from the Alexandria database"}, "values": {"plasma_frequency_eV": 3.06, "rms_fermi_velocity_1e5_m_per_s": 4.2, "resistivity_times_mean_free_path_1e-16_ohm_m2": 24.0, "lowest_plasma_frequency_eV": 2.57, "highest_plasma_frequency_eV": 3.29, "resistivity_times_mean_free_path_along_best_axis_1e-16_ohm_m2": 19.4, "resistivity_times_mean_free_path_along_worst_axis_1e-16_ohm_m2": 33.0}, "ground_state": {"method": "r²SCAN", "program": "dft", "energy_above_hull_meV_per_atom": 55, "magnetic_order": "none"}, "notes_on_the_results": {"notes": ["The plasma frequency is 3.29 eV along b, 3.25 along c and 2.57 along a, with a root mean square of 3.06. On their own k-mesh, these sums have 0.23 states per eV and atom at the Fermi level.", "The resistivity times λ is 19.4 × 10⁻¹⁶ Ω m² along b, 23.1 along c and 33.0 along a, with a harmonic mean of 24.0."]}, "run_times": {"this_property": ["r²SCAN single point with band energies, 5 runs (12 atoms, 360 k-points): from 13 s (bands at 106 k-points) to 47 s (bands at 729 k-points) on 16 vCPUs, summing to 1.9 min.", "BoltzTraP2, band interpolation and Boltzmann transport, 3 runs (12 atoms, 4 bands): from 5 s (106 irreducible k-points) to 9 s (729 irreducible k-points) on 4 vCPUs (Intel Xeon), summing to 20 s.", "Together these used 32 vCPU-minutes."]}}